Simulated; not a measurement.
{"material": "amorphous Si₀.₈Al₀.₂O₁.₉ on monolayer MoSe₂", "family": "amorphous insulators on monolayer channels", "design": {"channel": "MoSe2", "host": "Si", "guest": "Al", "share": 0.2, "nitrogen": 0}, "what": "one periodic stack of amorphous Si₀.₈Al₀.₂O₁.₉ and monolayer MoSe₂, with two interfaces", "formula": "Al10Mo12H8O99Se24Si40", "method": "A stack is periodic, with one perfect trigonal prismatic sheet of 12 formula units between the two faces of a film of the insulator. The film was melted and quenched alone by the learned potential PET-MAD, with every mass set to 25 u, and four hydrogens on each face, which extra anions balance (two H₂O in an oxide). Restraints kept it within 21 Å, the anions apart, and each hydrogen on an anion near its face. That potential, with D3's dispersion, laid the sheet on the film and set the stack's height. Then r²SCAN+rVV10 relaxed its atoms for up to about eight steps at Γ, and r²SCAN at one other k-point lined up the sheet and the film's middle by the potentials at their atoms. The insulator's edges are medians over 6 cells of the glass alone, which PET-MAD quenched and r²SCAN relaxed. They are from PBE0 with 1/ε∞ of exact exchange, in one snapshot of PET-MAD's zero-point and 300 K vibrations. The sheet is cut from the 2H crystal, as r²SCAN+rVV10 relaxes that. Its edges are the free sheet's in HSE06, each moved as spin–orbit coupling moves r²SCAN's. The code is our DFT code, but for the crystal, the spin–orbit shifts and the glass's ε∞, which are VASP's.", "check_against_measurements": {"summary": "This method failed its check, against 20 barriers for holes by photoemission on MoS₂ and WS₂ of one or more layers. A change of insulator was 1.31 eV off (root mean square), where 0.5 was allowed and predicting no change gives 1.28. The values were 1.0 eV off, and the worst, one each of TiO₂ and ZnO, 2.5 eV. Three changes of channel on silica were 0.95 eV off, against 0.57. Six conduction edges by internal photoemission were from 0.4 eV too low to 1.4 eV too high. These figures are from before hydrogen was tethered to the anions in the melt. The channel's gap, which the barrier for electrons subtracts, is unchecked, as are the density, the permittivity and the bonds.", "properties": {}}, "caveats": ["The barriers rest on the dipoles of the film's faces, which the potential and the assumed amount of hydrogen set, and the standard errors leave that out. The potential feels no long-range field, and nothing keeps a film unpolarised. So a stack's barriers are for the film's middle, between faces whose own can differ by 2 eV. An insulator that is grown on a sheet may meet it quite differently, and its screening of the sheet's gap isn't included.", "A stack has a gap if r²SCAN gives it over 0.3 eV at its one k-point. The others are averaged in, and the mean is unsound if they are the majority.", "By our own rule, a cell is partly crystallised if its cations' strongest Bragg peak is over half a perfect crystal's. Glassy ones have 0.15 to 0.4 of it, and some lie between.", "The hybrid's gaps of these glasses can miss those of real films by about 2 eV either way. Silica's is 9.9 eV against a measured 8.9 (Afanas'ev and Stesmans, 2000).", "The quick quench leaves defects in some films, such as molecules of water, or silicon with under four anions."], "this_stack": {"electron_barrier_ev": 0.769, "hole_barrier_ev": 6.409, "r2scan_gap_at_one_k_point_ev": 2.0}, "mean_of_all_stacks": {"electron_barrier_ev": 2.297, "hole_barrier_ev": 4.881, "percent_with_a_gap": 100.0}, "partly_crystallised": false, "strongest_bragg_peak_of_the_cations": 0.265, "closest_pair_across_without_hydrogen": {"atoms": "Se–O", "angstrom": 2.94}, "hydrogens_on_no_anion": 0, "oxygens_with_two_or_more_hydrogens": 0, "silicons_with_under_four_anions": 0, "quench_ps": 13.8, "structure_from_learned_potential": {"lattice_angstrom": [[11.46, 0.0, 0.0], [-5.73, 9.924, 0.0], [0.0, 0.0, 26.83]], "sites_fractional": [["Mo", 0.1662, 0.6706, 0.0555], ["Se", 0.8326, 0.3369, 0.9945], ["Se", 0.8338, 0.3386, 0.1178], ["Mo", 0.3333, 0.0043, 0.0569], ["Se", 0.9996, 0.6716, 0.994], ["Se", 0.0, 0.67, 0.1174], ["Mo", 0.167, 0.1705, 0.0562], ["Se", 0.8335, 0.837, 0.9962], ["Se", 0.8334, 0.8374, 0.1185], ["Mo", 0.3334, 0.5031, 0.0556], ["Se", 0.9995, 0.1693, 0.9945], ["Se", 0.0007, 0.1718, 0.1181], ["Mo", 0.4997, 0.8377, 0.0565], ["Se", 0.1664, 0.5033, 0.9937], ["Se", 0.1666, 0.5037, 0.116], ["Mo", 0.499, 0.3365, 0.0561], ["Se", 0.1672, 0.0033, 0.9952], ["Se", 0.1669, 0.0048, 0.1186], ["Mo", 0.6663, 0.6701, 0.057], ["Se", 0.3328, 0.3364, 0.9941], ["Se", 0.3333, 0.3376, 0.1177], ["Mo", 0.8332, 0.0043, 0.0569], ["Se", 0.5011, 0.6715, 0.9949], ["Se", 0.4982, 0.6694, 0.1182], ["Mo", 0.6657, 0.1712, 0.0566], ["Se", 0.3342, 0.8384, 0.9943], ["Se", 0.3311, 0.8358, 0.1178], ["Mo", 0.8329, 0.5043, 0.056], ["Se", 0.4984, 0.1692, 0.9951], ["Se", 0.4995, 0.1716, 0.1186], ["Mo", 0.0005, 0.8374, 0.0568], ["Se", 0.6659, 0.5044, 0.9945], ["Se", 0.6653, 0.5021, 0.1175], ["Mo", 0.9996, 0.3367, 0.0557], ["Se", 0.6668, 0.005, 0.9951], ["Se", 0.6657, 0.0046, 0.1186], ["O", 0.0107, 0.0002, 0.6352], ["Si", 0.9267, 0.0734, 0.7796], ["O", 0.9796, 0.951, 0.8962], ["O", 0.2936, 0.4248, 0.5715], ["Si", 0.5084, 0.9964, 0.6351], ["O", 0.2167, 0.9787, 0.6043], ["O", 0.351, 0.0141, 0.2453], ["O", 0.701, 0.8503, 0.8957], ["O", 0.2789, 0.6766, 0.4112], ["Si", 0.0845, 0.8363, 0.3244], ["Si", 0.5472, 0.2605, 0.7593], ["O", 0.5249, 0.5362, 0.8478], ["Si", 0.4935, 0.8699, 0.5385], ["O", 0.8852, 0.499, 0.2634], ["Si", 0.8789, 0.7696, 0.5123], ["Al", 0.4141, 0.9158, 0.2719], ["Si", 0.6586, 0.0612, 0.3402], ["O", 0.5516, 0.3972, 0.7762], ["Si", 0.0903, 0.0645, 0.8591], ["O", 0.282, 0.4632, 0.2204], ["O", 0.1296, 0.7766, 0.3711], ["O", 0.2894, 0.0307, 0.4841], ["Si", 0.7484, 0.9318, 0.3705], ["Si", 0.7575, 0.5246, 0.4513], ["O", 0.8997, 0.3696, 0.8285], ["O", 0.3813, 0.4181, 0.2981], ["O", 0.0208, 0.1358, 0.8278], ["O", 0.3953, 0.7684, 0.2342], ["O", 0.1082, 0.1291, 0.4558], ["O", 0.4343, 0.8914, 0.5897], ["O", 0.5953, 0.1432, 0.6113], ["O", 0.2603, 0.2012, 0.2428], ["O", 0.8023, 0.6488, 0.2153], ["O", 0.2526, 0.5744, 0.5032], ["O", 0.0823, 0.7271, 0.6846], ["Si", 0.9497, 0.0159, 0.4608], ["O", 0.9444, 0.8735, 0.4672], ["O", 0.1821, 0.9964, 0.6977], ["O", 0.4145, 0.6878, 0.872], ["Si", 0.2803, 0.7959, 0.3769], ["O", 0.6255, 0.2243, 0.8043], ["O", 0.4147, 0.8868, 0.4931], ["O", 0.1204, 0.6133, 0.206], ["O", 0.5973, 0.4723, 0.4742], ["Si", 0.3064, 0.5652, 0.5575], ["O", 0.7331, 0.7566, 0.5231], ["O", 0.5992, 0.9456, 0.6637], ["O", 0.1404, 0.553, 0.2905], ["Al", 0.2417, 0.852, 0.7032], ["O", 0.9232, 0.8161, 0.7096], ["O", 0.422, 0.2135, 0.3128], ["O", 0.393, 0.0142, 0.6683], ["Si", 0.0829, 0.9819, 0.5858], ["O", 0.7327, 0.4921, 0.8493], ["O", 0.573, 0.0379, 0.2914], ["O", 0.8183, 0.551, 0.6962], ["Si", 0.2547, 0.3404, 0.2583], ["Si", 0.6894, 0.2247, 0.4317], ["Si", 0.1266, 0.7198, 0.7983], ["O", 0.846, 0.1535, 0.7703], ["Al", 0.5699, 0.4071, 0.541], ["Al", 0.295, 0.2792, 0.5863], ["O", 0.7171, 0.6549, 0.7813], ["O", 0.3376, 0.5208, 0.787], ["O", 0.7918, 0.045, 0.3263], ["Si", 0.6356, 0.5191, 0.815], ["O", 0.9392, 0.8142, 0.3412], ["O", 0.1669, 0.4103, 0.4255], ["Si", 0.5542, 0.1161, 0.8553], ["O", 0.6322, 0.2902, 0.7079], ["O", 0.5642, 0.7567, 0.8012], ["O", 0.6512, 0.9686, 0.5317], ["O", 0.5018, 0.4169, 0.3827], ["O", 0.3403, 0.8137, 0.3227], ["Si", 0.9244, 0.3167, 0.7767], ["Al", 0.2478, 0.5913, 0.2366], ["O", 0.0055, 0.0728, 0.7287], ["Si", 0.7854, 0.1096, 0.5156], ["Al", 0.7537, 0.3543, 0.8511], ["O", 0.225, 0.5176, 0.6991], ["Si", 0.7289, 0.2743, 0.5891], ["O", 0.7782, 0.6175, 0.4047], ["O", 0.1771, 0.9938, 0.3108], ["O", 0.9811, 0.8423, 0.5586], ["O", 0.335, 0.3148, 0.458], ["Si", 0.7624, 0.5311, 0.2573], ["Si", 0.2786, 0.5588, 0.4432], ["O", 0.7322, 0.5826, 0.3101], ["O", 0.6812, 0.8045, 0.7125], ["Al", 0.2662, 0.1636, 0.4972], ["Si", 0.0477, 0.5996, 0.2598], ["Si", 0.3901, 0.322, 0.34], ["Si", 0.7877, 0.3965, 0.6922], ["Si", 0.7889, 0.6959, 0.3526], ["Si", 0.6055, 0.8059, 0.6632], ["O", 0.0814, 0.3594, 0.7705], ["O", 0.9811, 0.6764, 0.7741], ["O", 0.3275, 0.2254, 0.6431], ["O", 0.1294, 0.7421, 0.8575], ["Si", 0.2054, 0.5053, 0.7591], ["Al", 0.2963, 0.0244, 0.8015], ["Si", 0.4676, 0.4491, 0.4374], ["O", 0.0661, 0.7471, 0.275], ["O", 0.3979, 0.072, 0.8546], ["O", 0.1409, 0.9967, 0.8183], ["O", 0.4791, 0.7085, 0.5481], ["O", 0.6847, 0.3577, 0.5535], ["O", 0.8669, 0.0037, 0.4119], ["O", 0.8158, 0.2182, 0.5594], ["Si", 0.9484, 0.6878, 0.7156], ["O", 0.814, 0.3646, 0.636], ["Al", 0.1874, 0.2732, 0.4177], ["Si", 0.6223, 0.6969, 0.5667], ["O", 0.2163, 0.1793, 0.8911], ["Si", 0.4, 0.0018, 0.4601], ["O", 0.4047, 0.2727, 0.5421], ["O", 0.4639, 0.666, 0.6581], ["O", 0.4299, 0.5674, 0.4413], ["O", 0.1546, 0.1277, 0.5547], ["O", 0.7757, 0.1732, 0.4634], ["O", 0.5748, 0.99, 0.8504], ["O", 0.2534, 0.6131, 0.6045], ["O", 0.2444, 0.2392, 0.3652], ["Al", 0.5674, 0.8431, 0.8634], ["O", 0.6118, 0.9391, 0.3839], ["O", 0.6839, 0.7986, 0.6135], ["O", 0.7077, 0.777, 0.3599], ["O", 0.1061, 0.2824, 0.2824], ["O", 0.2439, 0.8637, 0.7705], ["O", 0.54, 0.1479, 0.4569], ["Si", 0.0234, 0.97, 0.694], ["Si", 0.3003, 0.1021, 0.2753], ["O", 0.8203, 0.9183, 0.793], ["Si", 0.4437, 0.6096, 0.829], ["O", 0.7586, 0.3883, 0.4404], ["O", 0.334, 0.7785, 0.6854], ["O", 0.6551, 0.2289, 0.8943], ["O", 0.3647, 0.9393, 0.4058], ["O", 0.887, 0.3808, 0.7299], ["O", 0.3976, 0.1379, 0.7553], ["O", 0.6281, 0.3998, 0.2376], ["O", 0.1768, 0.6174, 0.7829], ["O", 0.8973, 0.0639, 0.5088], ["Si", 0.7009, 0.7832, 0.7702], ["Si", 0.2931, 0.0746, 0.6523], ["O", 0.6896, 0.1959, 0.3728], ["Si", 0.3114, 0.642, 0.662], ["O", 0.5749, 0.5418, 0.5736], ["O", 0.8522, 0.6204, 0.4967], ["H", 0.4604, 0.7838, 0.2085], ["H", 0.574, 0.3293, 0.2612], ["H", 0.0842, 0.3519, 0.2904], ["H", 0.8887, 0.7281, 0.2207], ["H", 0.681, 0.7667, 0.9113], ["H", 0.0774, 0.782, 0.8691], ["H", 0.2969, 0.1724, 0.89], ["H", 0.8846, 0.9232, 0.8914]]}, "structure_after_r2scan": {"lattice_angstrom": [[11.46, 0.0, 0.0], [-5.73, 9.924, 0.0], [0.0, 0.0, 26.83]], "sites_fractional": [["Mo", 0.1681, 0.6744, 0.0546], ["Se", 0.835, 0.3424, 0.9933], ["Se", 0.8361, 0.3425, 0.1172], ["Mo", 0.3352, 0.0083, 0.0561], ["Se", 0.0013, 0.6754, 0.993], ["Se", 0.0024, 0.6747, 0.1168], ["Mo", 0.1683, 0.1748, 0.0552], ["Se", 0.8353, 0.8407, 0.9951], ["Se", 0.8356, 0.8424, 0.1178], ["Mo", 0.3352, 0.5076, 0.0547], ["Se", 0.0013, 0.1736, 0.9929], ["Se", 0.0022, 0.1757, 0.1173], ["Mo", 0.5017, 0.8421, 0.0555], ["Se", 0.1686, 0.5078, 0.9924], ["Se", 0.1689, 0.5074, 0.1155], ["Mo", 0.5011, 0.341, 0.0554], ["Se", 0.1694, 0.0077, 0.994], ["Se", 0.1685, 0.0089, 0.1179], ["Mo", 0.6683, 0.6743, 0.0563], ["Se", 0.3353, 0.3411, 0.9931], ["Se", 0.3347, 0.3414, 0.1172], ["Mo", 0.835, 0.0089, 0.0556], ["Se", 0.503, 0.6754, 0.994], ["Se", 0.5004, 0.6742, 0.1176], ["Mo", 0.668, 0.1758, 0.0554], ["Se", 0.3357, 0.8426, 0.9933], ["Se", 0.3334, 0.8401, 0.1172], ["Mo", 0.835, 0.5089, 0.0552], ["Se", 0.4999, 0.1739, 0.994], ["Se", 0.5019, 0.1755, 0.118], ["Mo", 0.0025, 0.8416, 0.0557], ["Se", 0.6677, 0.5084, 0.9935], ["Se", 0.6674, 0.5064, 0.1172], ["Mo", 0.0018, 0.341, 0.0546], ["Se", 0.6681, 0.0094, 0.9936], ["Se", 0.6681, 0.0091, 0.1175], ["O", 0.0126, 0.0027, 0.6351], ["Si", 0.9213, 0.0729, 0.7785], ["O", 0.9802, 0.9321, 0.8879], ["O", 0.2941, 0.4247, 0.5714], ["Si", 0.5076, 0.9936, 0.6357], ["O", 0.2175, 0.9797, 0.6045], ["O", 0.3483, 0.0115, 0.2461], ["O", 0.7055, 0.8517, 0.8906], ["O", 0.2838, 0.6786, 0.4115], ["Si", 0.0844, 0.8339, 0.3262], ["Si", 0.548, 0.2612, 0.7586], ["O", 0.5203, 0.5309, 0.8473], ["Si", 0.4937, 0.8696, 0.5384], ["O", 0.8838, 0.4952, 0.2657], ["Si", 0.8796, 0.77, 0.5125], ["Al", 0.4135, 0.9141, 0.2712], ["Si", 0.6586, 0.0612, 0.3408], ["O", 0.553, 0.398, 0.7753], ["Si", 0.0866, 0.0608, 0.8553], ["O", 0.2786, 0.4597, 0.2242], ["O", 0.1306, 0.7739, 0.3727], ["O", 0.2906, 0.032, 0.4845], ["Si", 0.7486, 0.9317, 0.3708], ["Si", 0.7578, 0.5249, 0.4522], ["O", 0.8971, 0.3675, 0.829], ["O", 0.3865, 0.4172, 0.3008], ["O", 0.0115, 0.1324, 0.8275], ["O", 0.3939, 0.7669, 0.2346], ["O", 0.1091, 0.1304, 0.4566], ["O", 0.4351, 0.8895, 0.5899], ["O", 0.5958, 0.1405, 0.612], ["O", 0.2566, 0.199, 0.2475], ["O", 0.7983, 0.6454, 0.2168], ["O", 0.2542, 0.5733, 0.5024], ["O", 0.0816, 0.7279, 0.6832], ["Si", 0.951, 0.0163, 0.4609], ["O", 0.9468, 0.8745, 0.4676], ["O", 0.1811, 0.9965, 0.6976], ["O", 0.4117, 0.6857, 0.8718], ["Si", 0.2823, 0.796, 0.377], ["O", 0.6243, 0.2231, 0.8032], ["O", 0.4133, 0.8863, 0.4936], ["O", 0.1179, 0.6112, 0.2081], ["O", 0.5979, 0.4712, 0.4756], ["Si", 0.3052, 0.564, 0.557], ["O", 0.7333, 0.7573, 0.5228], ["O", 0.5973, 0.942, 0.6647], ["O", 0.1408, 0.5525, 0.2928], ["Al", 0.2404, 0.8505, 0.7028], ["O", 0.9222, 0.8168, 0.7084], ["O", 0.425, 0.2079, 0.3145], ["O", 0.3918, 0.0122, 0.6681], ["Si", 0.0838, 0.9827, 0.5859], ["O", 0.7299, 0.4873, 0.8496], ["O", 0.5706, 0.0378, 0.293], ["O", 0.818, 0.5525, 0.6944], ["Si", 0.2556, 0.3405, 0.2624], ["Si", 0.6909, 0.225, 0.4324], ["Si", 0.1249, 0.7218, 0.798], ["O", 0.8431, 0.1551, 0.7682], ["Al", 0.5703, 0.4061, 0.5419], ["Al", 0.2958, 0.2795, 0.5867], ["O", 0.7181, 0.654, 0.7828], ["O", 0.3347, 0.5194, 0.7868], ["O", 0.7912, 0.0444, 0.3267], ["Si", 0.6341, 0.5169, 0.8159], ["O", 0.9412, 0.8151, 0.3444], ["O", 0.1717, 0.4115, 0.4241], ["Si", 0.5497, 0.1102, 0.8534], ["O", 0.6332, 0.2916, 0.707], ["O", 0.5602, 0.7518, 0.8007], ["O", 0.6512, 0.9685, 0.5315], ["O", 0.5067, 0.4126, 0.3845], ["O", 0.3421, 0.8139, 0.323], ["Si", 0.9223, 0.3174, 0.777], ["Al", 0.2458, 0.5897, 0.2374], ["O", 0.0023, 0.0743, 0.7275], ["Si", 0.7864, 0.1091, 0.516], ["Al", 0.7509, 0.3498, 0.8529], ["O", 0.2224, 0.5176, 0.699], ["Si", 0.7294, 0.2722, 0.59], ["O", 0.7767, 0.6193, 0.4066], ["O", 0.1786, 0.9913, 0.3135], ["O", 0.9813, 0.8425, 0.559], ["O", 0.3357, 0.3167, 0.4594], ["Si", 0.7626, 0.5293, 0.2584], ["Si", 0.2827, 0.5592, 0.4424], ["O", 0.735, 0.5823, 0.3118], ["O", 0.6738, 0.7913, 0.7119], ["Al", 0.2669, 0.1647, 0.4973], ["Si", 0.0461, 0.5963, 0.2617], ["Si", 0.3959, 0.3184, 0.341], ["Si", 0.7885, 0.3982, 0.6921], ["Si", 0.7899, 0.6963, 0.3535], ["Si", 0.6021, 0.8012, 0.6631], ["O", 0.079, 0.3597, 0.7703], ["O", 0.9801, 0.6774, 0.7728], ["O", 0.3294, 0.2262, 0.6433], ["O", 0.1273, 0.7456, 0.8567], ["Si", 0.2033, 0.5057, 0.7594], ["Al", 0.2955, 0.0275, 0.7989], ["Si", 0.4695, 0.448, 0.4379], ["O", 0.063, 0.7432, 0.2774], ["O", 0.3943, 0.0685, 0.8519], ["O", 0.1408, 0.0062, 0.8107], ["O", 0.4792, 0.708, 0.5478], ["O", 0.6838, 0.3553, 0.5548], ["O", 0.8669, 0.0038, 0.4124], ["O", 0.8166, 0.2167, 0.5602], ["Si", 0.9478, 0.6888, 0.7144], ["O", 0.816, 0.363, 0.6365], ["Al", 0.1891, 0.2725, 0.4172], ["Si", 0.6224, 0.6969, 0.5665], ["O", 0.2086, 0.1789, 0.8873], ["Si", 0.4004, 0.0019, 0.4603], ["O", 0.4052, 0.272, 0.5429], ["O", 0.4595, 0.6633, 0.6556], ["O", 0.4342, 0.5681, 0.4412], ["O", 0.1552, 0.1282, 0.5548], ["O", 0.7786, 0.1749, 0.464], ["O", 0.569, 0.9839, 0.8455], ["O", 0.2491, 0.6105, 0.6034], ["O", 0.2518, 0.2349, 0.3674], ["Al", 0.5643, 0.8407, 0.8637], ["O", 0.6129, 0.9399, 0.3849], ["O", 0.6828, 0.7987, 0.6132], ["O", 0.7079, 0.7771, 0.3606], ["O", 0.1125, 0.2882, 0.291], ["O", 0.2429, 0.864, 0.7695], ["O", 0.5418, 0.147, 0.4578], ["Si", 0.023, 0.9714, 0.694], ["Si", 0.3001, 0.0996, 0.2771], ["O", 0.8147, 0.9176, 0.79], ["Si", 0.4409, 0.6065, 0.8294], ["O", 0.7585, 0.3883, 0.4416], ["O", 0.3326, 0.7778, 0.6841], ["O", 0.6501, 0.2191, 0.8931], ["O", 0.3657, 0.9398, 0.406], ["O", 0.8881, 0.3866, 0.7308], ["O", 0.3987, 0.1388, 0.7524], ["O", 0.626, 0.3982, 0.2403], ["O", 0.1749, 0.6187, 0.7825], ["O", 0.8976, 0.0625, 0.5092], ["Si", 0.6964, 0.7783, 0.7703], ["Si", 0.2935, 0.0751, 0.6529], ["O", 0.6921, 0.1966, 0.3736], ["Si", 0.3075, 0.64, 0.6611], ["O", 0.5764, 0.5422, 0.5739], ["O", 0.8531, 0.6204, 0.4978], ["H", 0.4454, 0.7829, 0.2042], ["H", 0.5887, 0.3174, 0.2603], ["H", 0.092, 0.36, 0.2962], ["H", 0.8891, 0.7206, 0.2164], ["H", 0.6939, 0.8003, 0.9204], ["H", 0.0665, 0.7718, 0.8713], ["H", 0.2758, 0.16, 0.9002], ["H", 0.8852, 0.9077, 0.8876]]}, "definitions": "The barrier for holes is the channel's valence edge less the insulator's, and that for electrons is the insulator's conduction edge less the channel's. By our own rule, the glass's valence edge passes over one filled level for every 20 anions, which in oxides usually puts it 0.2 to 0.7 eV under the highest, and with nitrogen can put it further. Its conduction edge passes over up to as many empty levels that are spread over fewer than ten atoms.", "run_times": ["r²SCAN and HSE06 on the channel in our DFT code, 2 runs (3 to 12 atoms): 10 to 58 s each on 16 vCPUs (AMD EPYC).", "melt, quench and vibrations of the glass with PET-MAD, 6 runs (116 atoms): 2,184 to 2,346 s each on 4 vCPUs (AMD EPYC).", "r²SCAN relaxation of the glass in our DFT code, 6 runs (116 atoms): 107 to 225 s each on 16 vCPUs (AMD EPYC, Intel Xeon).", "levels of the glass in our DFT code, once with HSE06 and twice with dielectric-dependent PBE0, 6 runs (116 atoms): 189 to 423 s each on 16 vCPUs (AMD EPYC).", "melt and quench of the film with PET-MAD, 16 runs (157 atoms): 2,177 to 3,056 s each on 4 vCPUs (AMD EPYC).", "relaxation of the sheet on the film with PET-MAD and D3, 16 runs (193 atoms): 630 to 1,792 s each on 4 vCPUs (AMD EPYC).", "r²SCAN+rVV10 relaxation of the stack in our DFT code, 16 runs (193 atoms): 75 to 249 s each on 16 vCPUs (AMD EPYC, Intel Xeon)."]}